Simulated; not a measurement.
{"formula": "BaMg2AgSi", "space_group": "I4mm", "property": "Bader charges", "method": {"name": "r²SCAN, with Bader's analysis of the density", "program": "our DFT code", "known_error": "In our tests on over 100 crystals, our DFT code's and VASP's mean charges of an element differed by 0.01 e in the median, and by about 0.3 e at most, in perchlorates, where our DFT code's match a calculation with all the electrons."}, "notes": ["A Bader charge is not an oxidation state: in a salt it's usually smaller, and in an alloy it also counts how the atoms share the space.", "Our own script averages the atoms' charges, and gives any maximum of the density on a bond between two like atoms of a non-metal or metalloid to those atoms.", "Electrons between the atoms, as in an electride, count as an atom's unless the density has a maximum there."], "structure": {"cell": {"a": 4.575, "c": 12.062}, "sites": [["Ba", "2a", 0, 0, 0], ["Mg", "4b", 0, 0.5, 0.2378], ["Ag", "2a", 0, 0, 0.3869], ["Si", "2a", 0, 0, 0.6089]], "relaxed_in": "r²SCAN", "starting_structure": "a calculated one from the Open Quantum Materials Database"}, "values": {"mean_charges_e": {"Ba": 1.22, "Mg": 1.39, "Ag": -1.72, "Si": -2.29}, "mean_basin_volumes_Å3": {"Ba": 28.1, "Mg": 8.9, "Ag": 39.3, "Si": 41.1}}, "ground_state": {"method": "r²SCAN", "program": "our DFT code", "energy_above_hull_meV_per_atom": 51, "magnetic_order": "none"}, "run_times": {"this_property": ["Our DFT code, r²SCAN single point with Bader charges (5 atoms, 800 k-points): 14 s on 4 vCPUs (AMD EPYC)."]}}